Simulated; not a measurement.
{"formula": "SrPtH3", "space_group": "C2/c", "property": "band gap", "method": {"name": "HSE06, without phonons or spin–orbit coupling, but for the values that name the coupling", "program": "dft", "known_error": "In our tests on nine compounds of Pd, Pt or Ir without moments, none an oxide, fluoride or chloride, HSE06 missed the measured gap by 0.3 eV on average, either way."}, "notes": ["HSE06's band edges were sought on its k-mesh, at points where the ground state's bands lie at or near their edges, and where its own levels pointed to a narrower gap. So a place that symmetry doesn't fix is usually taken from those bands, and is only rough.", "The change that spin–orbit coupling makes to the gap is from HSE06 made self-consistent with it.", "Coordinates of k are in the reciprocal axes of the conventional cell."], "values": {"band_gap_eV": 2.14, "gap_type": "indirect", "valence_top_at": "near k = (0.47, 0, −0.19)", "conduction_bottom_at": "zone-boundary point k = (0, 1, 0)", "least_direct_gap_eV": 2.38, "least_direct_gap_at": "zone-boundary point k = (0, 1, 0)", "band_gap_with_spin_orbit_eV": 2.07, "least_direct_gap_with_spin_orbit_eV": 2.23}, "structure": {"cell": {"a": 7.914, "b": 10.247, "c": 6.866, "beta": 110.41}, "sites": [["Sr", "4e", 0, 0.0889, 0.25], ["Sr", "4e", 0, 0.6578, 0.25], ["Pt", "8f", 0.1814, 0.3692, 0.3035], ["H", "8f", 0.0948, 0.1217, 0.634], ["H", "8f", 0.1718, 0.2584, 0.123], ["H", "8f", 0.1802, 0.4734, 0.4841]], "relaxed_in": "r²SCAN", "starting_structure": "a calculated one from the Open Quantum Materials Database"}, "ground_state": {"method": "r²SCAN", "program": "dft", "energy_above_hull_meV_per_atom": 12, "band_gap_eV": 1.74, "band_gap_with_spin_orbit_eV": 1.64, "magnetic_order": "none"}, "run_times": {"this_property": ["HSE06 single point with band energies, 2 runs (20 atoms): 18 s (18 k-points, bands at 3 k-points) and 32 s (45 k-points, bands at 9 k-points) on 16 vCPUs (Intel Xeon).", "HSE06+SOC single point with band energies (20 atoms, 18 k-points, bands at 3 k-points): 3.2 min on 16 vCPUs (Intel Xeon).", "Together these used 65 vCPU-minutes."]}}